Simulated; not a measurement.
{"film": "amorphous In–Zn oxide (In:Zn = 5:1)", "defect": "one added H", "method": "Plane-wave PAW DFT in VASP 6.6.1, with the potentials In_d, Ga_d_GW, Zn, O and H, at 450 eV, in a periodic amorphous cell of about 72 metal atoms, made self-consistent at the one k-point (¼, ¼, ¼). Each run begins with a rough one in PBEsol, which in a charged cell gives a BRMIX warning, as it starts from neutral atoms. Every run is a single point at a structure that r²SCAN relaxed in our DFT code, in a cell that a learned potential had quenched. A defect's structure is a minimum from a search about one site. It needn't be the lowest there, nor its charge the stable one. The cell has one defect for about 100 O, and a uniform background cancels any charge. Its O are matched to the perfect film's by the least movement, which also names any vacant site, and a distance from the defect is from the nearest of that site and its H. The O K edge is the absorption of X-rays by one O's 1s electron, in the dipole approximation, as the mean of three polarisations. The cell is made self-consistent, without spin, with a whole 1s electron or half of one taken from that O and from the cell, in the meta-GGA r²SCAN or LAK. With that density held, the empty levels are found at four special k-points. A line's energy is its level, plus the cost in total energy of the whole hole in the same functional, plus one constant for each method, which puts crystalline ZnO's highest peak at 537.6 eV, the median of seven published spectra, which span 1.1 eV. Lines are Gaussians, 1 eV wide at half height, and there are no vibrations or excitations of a second electron. Everything is for 528 to 548 eV. The edge is where the cross-section first reaches 0.25 Mb, the mean energy is weighted by it, and a peak is a maximum that stands out by 3% of the highest. An initial-state shift is the depth of r²SCAN's 1s level with no hole, less the mean in the perfect cell. For that, the levels of the half of the atoms that lie furthest from the defect are aligned with the perfect cell's. The O is the hydroxyl's, or at a vacancy the one within 4 Å whose level the vacancy changes most, up or down. It's compared with the O at the same site of the perfect film. A film's spectrum would be the mean over all its O. The initial-state shifts aren't corrected for the charged defect's periodic images or background. In, Ga and Zn count as bonded to O within 2.65, 2.35 and 2.5 Å, and to H within 2.45, 2.2 and 2.25, and H to O within 1.3.", "film's_making": "The film is modelled by 7 cubic, periodic and stoichiometric cells of 174 atoms, with no surface and no hydrogen of their own. A learned potential cooled each from a melt, at 30 K/ps from 1,900 to 700 K, at no pressure. Most compositions were cooled more slowly, but those like this one then tend to crystallise. 1 more of this film's cells was dropped for beginning to crystallise. r²SCAN relaxed the cells to zero pressure, though a cube keeps a shear stress of about 1 GPa, and aged them: it put a vacancy (neutral, and +2) or a proton at each O, or a hydride beside each metal atom, relaxed, undid that and relaxed again, and kept any form that was over 0.04 eV lower with no O–O or metal–metal bond. A wider search can still find lower ones. A sputtered or ALD film isn't made so, and its structure may differ.", "known_errors": "At three sites in r²SCAN with a whole hole, a 3×3×3 mesh in place of the four k-points changed the cross-section by 1% on average, and moved the edge and peaks by at most 0.1 eV, though a faint peak can come or go. No larger cell was tried, and no second code has repeated a spectrum.", "lab_check": "Six measured peaks of crystalline β-Ga₂O₃, In₂O₃ and Mg(OH)₂ were compared with our nearest ones. On the scale that we had fixed beforehand, from the highest peaks of ZnO and MgO, r²SCAN's with a whole hole were 1.0 eV off on average, or 30% of the peaks' spacing, which misses our bar of 15%. That matched different peaks of MgO, so after seeing the spectra we set the scale here on ZnO alone. On it the miss is 0.5 eV (15%) with a whole hole in either functional, which is no fresh test. Half a hole does as well on the oxides, but gives no separate first peak in the hydroxide. The heights weren't checked, and we found no measured spectrum of a film like these or of a defect.", "series": "O K edges: added H atoms in amorphous In–Zn oxide (In:Zn = 5:1)", "cell": {"name": "cell 1, site 151", "atoms_with_no_defect": "In60 Zn12 O102", "side_Å": 13.3, "film's_density_g/cm³": 6.63}, "charge": "+1", "hydrogen_is": "a hydroxyl", "atoms_within_4_Å_of_the_defect_or_described_below,_by_their_numbers_in_this_cell,_xyz_in_Å": "H 174: 0.00 0.00 0.00; O 91: -0.41 -0.78 -0.44; O 168: 1.52 0.21 1.05; In 47: 1.03 -1.99 0.85; Zn 63: -2.26 -0.98 0.44; In 49: -0.38 -0.13 -2.58; O 129: -2.61 0.73 -0.35; O 149: 0.27 2.86 0.12; Zn 65: 0.92 2.02 1.85; O 151: 1.96 0.36 -2.18; In 17: -1.80 2.58 -0.64; O 123: -0.64 2.03 -2.43; In 57: 3.23 0.30 -0.24; O 86: 2.75 -1.84 -0.37; O 141: -0.27 -3.46 0.32; In 28: 1.31 2.75 -1.76; O 120: 0.76 -1.87 2.91; O 138: -2.60 -0.91 2.34; O 130: 0.28 -2.21 -2.91; O 112: 0.47 1.00 3.54; In 36: 2.21 -0.32 3.03; Zn 68: 2.22 -1.64 -2.58; Zn 61: -1.39 0.40 3.51", "about_this_form": ["A wider search in r²SCAN has since found a lower form at this site and charge."], "O": "atom 91", "is": "a hydroxyl's O", "neighbours_(and_how_many_O_each_metal_has)": "Zn at 2.06 Å (4 O), In at 2.23 Å (6 O), In at 2.28 Å (5 O); H at 0.982 Å", "from_the_defect_Å": 0.98, "in_the_perfect_film": "Zn at 1.95 Å (4 O), In at 2.14 Å (6 O), In at 2.15 Å (5 O), In at 2.47 Å (6 O)", "moved_from_there_Å": 0.63, "initial-state_shift_in_r²SCAN_eV": 1.08, "of_which_the_change_from_the_perfect_film_eV": 1.19, "absorption_in_the_perfect_film": {"cross-section_in_Mb_at_every_0.5_eV_from_528_eV": {"r²SCAN, whole hole": "0.00 0.00 0.00 0.00 0.01 0.04 0.12 0.27 0.52 0.81 0.99 1.05 0.94 0.71 0.60 0.63 0.64 0.64 0.57 0.49 0.47 0.47 0.53 0.60 0.64 0.65 0.57 0.47 0.42 0.39 0.37 0.36 0.37 0.36 0.34 0.37 0.42 0.44 0.44 0.43 0.42", "r²SCAN, half a hole": "0.00 0.00 0.00 0.01 0.04 0.09 0.17 0.30 0.48 0.74 1.05 1.22 1.06 0.85 0.76 0.72 0.76 0.77 0.69 0.63 0.57 0.59 0.66 0.70 0.76 0.78 0.67 0.56 0.51 0.48 0.46 0.45 0.42 0.39 0.41 0.45 0.48 0.49 0.49 0.48 0.46", "LAK, whole hole": "0.00 0.00 0.00 0.00 0.01 0.05 0.14 0.30 0.56 0.82 0.96 1.01 0.90 0.70 0.61 0.61 0.60 0.59 0.53 0.47 0.45 0.45 0.52 0.57 0.60 0.62 0.56 0.47 0.41 0.38 0.36 0.36 0.36 0.34 0.33 0.36 0.42 0.44 0.43 0.42 0.41"}, "peaks_in_eV_(and_Mb)": {"r²SCAN, whole hole": "533.4 (1.05), 536.2 (0.64), 540.3 (0.65)", "r²SCAN, half a hole": "533.5 (1.22), 536.3 (0.78), 540.3 (0.79)", "LAK, whole hole": "533.4 (1.01), 540.4 (0.62), 546.6 (0.44)"}, "edge_eV": {"r²SCAN, whole hole": 531.45, "r²SCAN, half a hole": 531.34, "LAK, whole hole": 531.37}, "mean_energy_eV": {"r²SCAN, whole hole": 538.51, "r²SCAN, half a hole": 538.57, "LAK, whole hole": 538.47}}, "absorption_with_the_defect": {"cross-section_in_Mb_at_every_0.5_eV_from_528_eV": {"r²SCAN, whole hole": "0.00 0.00 0.00 0.00 0.00 0.00 0.00 0.00 0.01 0.05 0.15 0.32 0.55 0.76 0.94 1.12 1.20 1.19 1.12 1.06 0.96 0.77 0.66 0.62 0.62 0.62 0.60 0.55 0.48 0.45 0.44 0.46 0.46 0.43 0.42 0.45 0.44 0.39 0.37 0.40 0.41", "r²SCAN, half a hole": "0.00 0.00 0.00 0.00 0.00 0.00 0.00 0.01 0.04 0.09 0.17 0.29 0.43 0.59 0.75 0.83 0.89 1.01 1.10 1.16 1.10 0.94 0.87 0.86 0.82 0.80 0.80 0.74 0.64 0.58 0.57 0.60 0.57 0.54 0.58 0.58 0.51 0.47 0.48 0.48 0.45", "LAK, whole hole": "0.00 0.00 0.00 0.00 0.00 0.00 0.00 0.00 0.01 0.05 0.14 0.30 0.54 0.76 0.94 1.14 1.27 1.22 1.10 1.02 0.92 0.75 0.61 0.56 0.58 0.58 0.58 0.55 0.48 0.44 0.43 0.45 0.46 0.43 0.41 0.44 0.45 0.39 0.36 0.39 0.41"}, "peaks_in_eV_(and_Mb)": {"r²SCAN, whole hole": "536.1 (1.20), 545.7 (0.46)", "r²SCAN, half a hole": "537.6 (1.16), 545.2 (0.59)", "LAK, whole hole": "536.1 (1.27), 545.8 (0.46)"}, "edge_eV": {"r²SCAN, whole hole": 533.34, "r²SCAN, half a hole": 533.35, "LAK, whole hole": 533.37}, "mean_energy_eV": {"r²SCAN, whole hole": 539.37, "r²SCAN, half a hole": 539.95, "LAK, whole hole": 539.35}}, "change_from_the_perfect_film_eV": {"edge": {"r²SCAN, whole hole": 1.89, "r²SCAN, half a hole": 2.01, "LAK, whole hole": 2.0}, "mean energy": {"r²SCAN, whole hole": 0.86, "r²SCAN, half a hole": 1.39, "LAK, whole hole": 0.88}}, "run_times": ["r²SCAN ground state, with core levels and field gradients, in VASP, 2 runs (174 to 175 atoms): 567 to 740 s each on 16 vCPUs (AMD EPYC).", "r²SCAN single point with a core hole, and its absorption at that density, in VASP, 2 runs (174 to 175 atoms): 2,191 to 2,693 s each on 16 vCPUs (AMD EPYC, Intel Xeon).", "r²SCAN single point with half a core hole, and its absorption at that density, in VASP, 2 runs (174 to 175 atoms): 1,512 to 1,795 s each on 16 vCPUs (AMD EPYC).", "LAK single point with a core hole, and its absorption at that density, in VASP, 2 runs (174 to 175 atoms): 2,485 to 2,620 s each on 16 vCPUs (AMD EPYC).", "LAK ground state, with core levels and field gradients, in VASP, 2 runs (174 to 175 atoms): 627 to 945 s each on 16 vCPUs (AMD EPYC, Intel Xeon)."]}